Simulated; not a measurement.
{"formula": "Pt5GaSn", "space_group": "P4/mmm", "property": "relaxed structure and formation energy", "method": {"name": "r²SCAN", "program": "our DFT code", "known_error": "On alloys and other crystals with few anions or none in our tests, it missed measured formation enthalpies by 0.05 eV per atom and volumes by 1.5% on average. Its competing phases and elements may have used any of our builds. Put on one zero, their energies agreed within 0.13 meV per atom in nine of ten, but about one magnetic run in fifty ended in another state."}, "notes": ["The values with spin–orbit coupling rest on a further run, with no atom moved. All the others leave it out. In our tests on six compounds, our DFT code and VASP differed by 0.01 eV per atom on average in the coupling's effect on the formation energy.", "The hull is built from a list of measured and predicted phases of these elements, in the same method. Most of those were relaxed by a learned potential and then loosely by DFT, which in a few left the potential's cell as it was.", "In our tests the cohesive energies of 22 transition metals missed by 0.4 eV per atom on average, and a compound carries its elements' errors in proportion.", "The states at the Fermi level are averaged over about 0.1 eV.", "A label such as Pt1 counts that element's sites, in the structure's order.", "The formation energy is relative to fcc Pt, α-Ga and grey Sn.", "Our list of phases has no other structure of this formula, so none was compared.", "r²SCAN puts grey tin, the reference for Sn, about 0.1 eV per atom too far below white tin, the metal (against the real difference in Mehl et al., arXiv:2010.07168). So a metal's formation energy can be about 0.1 eV too high for each Sn atom, as our fit to measured intermetallics also finds, with a wide scatter. That changes its energy above the hull only where elemental Sn is a competing phase."], "values": {"formation_energy_eV_per_atom": -0.416, "energy_above_hull_meV_per_atom": 57, "cohesive_energy_eV_per_atom": 5.34, "band_gap_eV": 0.0, "states_at_fermi_level_per_eV_per_atom": 0.46, "unenhanced_sommerfeld_coefficient_mJ_per_K2_per_mol_of_atoms": 1.07, "density_g_per_cm3": 16.41, "volume_Å3_per_atom": 16.83, "magnetic_order": "none", "formation_energy_with_spin_orbit_eV_per_atom": -0.377, "band_gap_with_spin_orbit_eV": 0.0, "states_at_fermi_level_with_spin_orbit_per_eV_per_atom": 0.48, "dimensions_of_bonding": 3, "is_polar": false, "nearest_neighbours_Å": {"Pt–Sn": 2.72, "Pt–Ga": 2.75, "Pt–Pt": 2.75}, "neighbours": {"Pt1": "8 Pt at 2.75 Å and 4 Ga at 2.78 Å [cuboctahedron]", "Pt2": "2 Sn at 2.72 Å, 6 Pt (2 at 2.75 and 4 at 2.78 Å) and 2 Ga at 2.75 Å", "Ga": "12 Pt (8 at 2.75 and 4 at 2.78 Å) [cuboctahedron]", "Sn": "8 Pt at 2.72 Å [distorted cube]"}, "shortest_distances_of_other_pairs_Å": {"Ga–Ga": 3.93, "Sn–Sn": 3.93}, "lowest_mixture_of_other_formulas": [{"formula": "Pt3Ga", "space_group": "P4/mbm", "share_of_atoms": 0.476, "formation_energy_eV_per_atom": -0.48, "structure_is_from": "the Materials Project"}, {"formula": "Pt12GaSn3", "space_group": "P4/mmm", "share_of_atoms": 0.381, "formation_energy_eV_per_atom": -0.415, "structure_is_from": "Alexandria"}, {"formula": "PtSn", "space_group": "P6_3/mmc", "share_of_atoms": 0.143, "formation_energy_eV_per_atom": -0.607, "structure_is_from": "the Materials Project"}], "energy_above_that_mixture_meV_per_atom": 57}, "structure": {"cell": {"a": 3.934, "c": 7.61}, "sites": [["Pt", "1a", 0, 0, 0], ["Pt", "4i", 0, 0.5, 0.2523], ["Ga", "1c", 0.5, 0.5, 0], ["Sn", "1b", 0, 0, 0.5]], "relaxed_in": "r²SCAN", "before_relaxation": {"source": "a guess, made by putting other elements into a known structure and scaling its cell", "space_group": "P4/mmm", "cell": {"a": 4.055, "c": 7.305}, "sites": [["Pt", "1a", 0, 0, 0], ["Pt", "4i", 0, 0.5, 0.2768], ["Ga", "1c", 0.5, 0.5, 0], ["Sn", "1b", 0, 0, 0.5]]}}, "notes_on_the_results": {"notes": ["DFT reaches this structure both by itself and after a learned potential has taken the relaxation's first steps. No distortion of lower symmetry was looked for, except any that an order of spins or orbitals brings, so the crystal may be unstable against one.", "No lower state came from starting with parallel spins."]}, "run_times": {"relaxation_and_ground_state": ["The learned potential PET-MAD, first guess at the structure, which DFT may not use (7 atoms): 16 s on 4 vCPUs (AMD EPYC).", "Our DFT code, r²SCAN single point, 6 runs (7 atoms): from 7 s (72 k-points, spin-polarised) to 15 s (810 k-points) on 4 vCPUs (AMD EPYC), summing to 62 s.", "Our DFT code, r²SCAN relaxation, 2 runs (7 atoms): 14 s (128 k-points, 6 steps) and 18 s (384 k-points, 4 steps) on 4 vCPUs (AMD EPYC).", "Our DFT code, r²SCAN single point with band energies (7 atoms, 384 k-points, bands at 175 k-points): 19 s on 4 vCPUs (AMD EPYC).", "Our DFT code, r²SCAN single point with density of states (7 atoms, 144 k-points, 1,152-point k-mesh for the density of states): 15 s on 4 vCPUs (AMD EPYC).", "Our DFT code, r²SCAN+SOC single point with density of states (7 atoms, 144 k-points, 1,152-point k-mesh for the density of states): 16 s on 16 vCPUs (AMD EPYC).", "Together these used 14 vCPU-minutes."]}}